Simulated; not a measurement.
{"formula": "Ba2Au3GaGe4", "space_group": "P-4m2", "property": "relaxed structure and formation energy", "method": {"name": "r²SCAN", "program": "our DFT code", "known_error": "On alloys and other crystals with few anions or none in our tests, it missed measured formation enthalpies by 0.05 eV per atom and volumes by 1.5% on average. Its competing phases and elements may have used any of our builds. Put on one zero, their energies agreed within 0.13 meV per atom in nine of ten, but about one magnetic run in fifty ended in another state."}, "notes": ["A learned potential took the relaxation's first steps, and DFT finished it. No distortion of lower symmetry was looked for, except any that an order of spins or orbitals brings, so the crystal may be unstable against one.", "The values with spin–orbit coupling rest on a further run, with no atom moved. All the others leave it out. In our tests on six compounds, our DFT code and VASP differed by 0.01 eV per atom on average in the coupling's effect on the formation energy.", "The hull is built from a list of measured and predicted phases of these elements, in the same method. Most of those were relaxed by a learned potential and then loosely by DFT, which in a few left the potential's cell as it was.", "In our tests the cohesive energies of 22 transition metals missed by 0.4 eV per atom on average, and a compound carries its elements' errors in proportion.", "The states at the Fermi level are averaged over about 0.1 eV.", "A label such as Au1 counts that element's sites, in the structure's order.", "The formation energy is relative to bcc Ba, fcc Au, α-Ga and diamond Ge.", "Our list of phases has no other structure of this formula, so none was compared."], "structure": {"cell": {"a": 4.615, "c": 10.651}, "sites": [["Ba", "2g", 0, 0.5, 0.2497], ["Au", "1a", 0, 0, 0], ["Au", "2g", 0, 0.5, 0.6229], ["Ga", "1b", 0.5, 0.5, 0], ["Ge", "1c", 0.5, 0.5, 0.5], ["Ge", "1d", 0, 0, 0.5], ["Ge", "2g", 0, 0.5, 0.8699]], "relaxed_in": "r²SCAN", "before_relaxation": {"source": "a calculated one from the Alexandria database", "space_group": "P-4m2", "cell": {"a": 4.649, "c": 10.849}, "sites": [["Ba", "2g", 0, 0.5, 0.2499], ["Au", "1a", 0, 0, 0], ["Au", "2g", 0, 0.5, 0.6256], ["Ga", "1b", 0.5, 0.5, 0], ["Ge", "1c", 0.5, 0.5, 0.5], ["Ge", "1d", 0, 0, 0.5], ["Ge", "2g", 0, 0.5, 0.8691]]}}, "values": {"formation_energy_eV_per_atom": -0.522, "energy_above_hull_meV_per_atom": 16, "cohesive_energy_eV_per_atom": 3.79, "band_gap_eV": 0.0, "states_at_fermi_level_per_eV_per_atom": 0.39, "unenhanced_sommerfeld_coefficient_mJ_per_K2_per_mol_of_atoms": 0.93, "density_g_per_cm3": 8.97, "volume_Å3_per_atom": 22.68, "magnetic_order": "none", "formation_energy_with_spin_orbit_eV_per_atom": -0.537, "band_gap_with_spin_orbit_eV": 0.0, "states_at_fermi_level_with_spin_orbit_per_eV_per_atom": 0.38, "dimensions_of_bonding": 3, "is_polar": false, "nearest_neighbours_Å": {"Au–Ge": 2.63, "Ga–Ge": 2.69, "Ba–Ge": 3.5}, "neighbours": {"Ba": "8 Ge (4 at 3.50 and 4 at 3.53 Å), 6 Au (2 at 3.52 and 4 at 3.53 Å) and 2 Ga at 3.52 Å [1 more Ge at 4.05 Å]", "Au1": "4 Ge at 2.69 Å, 4 Ga at 3.26 Å and 4 Ba at 3.52 Å", "Au2": "5 Ge (1 at 2.63 and 4 at 2.65 Å) and 4 Ba at 3.53 Å", "Ga": "4 Ge at 2.69 Å, 4 Au at 3.26 Å and 4 Ba at 3.52 Å", "Ge1 and Ge2": "4 Au at 2.65 Å, 4 Ge at 3.26 Å and 4 Ba at 3.53 Å", "Ge3": "3 Au (1 at 2.63 and 2 at 2.69 Å), 2 Ga at 2.69 Å and 4 Ba at 3.50 Å [1 more Ba at 4.05 Å]"}, "lowest_mixture_of_other_formulas": [{"formula": "Ba4Au3Ge20", "space_group": "Pm-3n", "share_of_atoms": 0.361, "formation_energy_eV_per_atom": -0.365, "structure_is_from": "the Materials Project"}, {"formula": "BaAu3Ga2", "space_group": "Cmcm", "share_of_atoms": 0.3, "formation_energy_eV_per_atom": -0.591, "structure_is_from": "Alexandria"}, {"formula": "Ba2AuGe3", "space_group": "Fmmm", "share_of_atoms": 0.215, "formation_energy_eV_per_atom": -0.731, "structure_is_from": "OQMD"}, {"formula": "BaAu3Ge", "space_group": "P4/nmm", "share_of_atoms": 0.123, "formation_energy_eV_per_atom": -0.582, "structure_is_by_analogy": true}], "energy_above_that_mixture_meV_per_atom": 16}, "notes_on_the_results": {"notes": ["The relaxed crystal is itself among the listed phases, one from Alexandria.", "No lower state came from starting with parallel or opposed spins."]}, "run_times": {"relaxation_and_ground_state": ["The learned potential PET-MAD, first guess at the structure, which DFT may not use (10 atoms): 19 s on 4 vCPUs (AMD EPYC).", "Our DFT code, r²SCAN single point, 11 runs: from 13 s (10 atoms, 144 k-points, light settings) to 51 s (20 atoms, 72 k-points, spin-polarised, light settings) on 4 vCPUs (AMD EPYC), summing to 4.6 min.", "Our DFT code, r²SCAN single point (20 atoms, 72 k-points, spin-polarised, light settings): 31 s on 16 vCPUs (AMD EPYC).", "Our DFT code, r²SCAN relaxation (10 atoms, 192 k-points, 5 steps): 12 s on 16 vCPUs (AMD EPYC).", "Our DFT code, r²SCAN single point with band energies (10 atoms, 196 k-points, bands at 121 k-points): 16 s on 16 vCPUs (AMD EPYC).", "Our DFT code, r²SCAN single point with density of states (10 atoms, 147 k-points, 1,176-point k-mesh for the density of states): 17 s on 16 vCPUs (AMD EPYC).", "Our DFT code, r²SCAN+SOC single point with density of states (10 atoms, 147 k-points, 1,176-point k-mesh for the density of states): 46 s on 16 vCPUs (AMD EPYC).", "Together these used 52 vCPU-minutes."]}}